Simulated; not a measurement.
{"series": "Guests making the same hops into vacancies of amorphous Cu₅₀Ta₅₀, in which only the guest changes", "guest": "Au", "host": "amorphous Cu₅₀Ta₅₀", "what": "One Au atom on a site of Cu or Ta, hopping into a vacancy of that site's element beside it. A real glass needn't diffuse by vacancies, which can close up, above all when it's warm.", "method": "Plane-wave PAW DFT in our DFT code, in neutral cells at the host's own lattice, with a Gaussian smearing of 0.1 eV and no vibrational terms. r²SCAN relaxed the atoms to about 0.025 eV/Å, and ran climbing-image elastic bands to 0.06, at the one k-point (¼, ¼, ¼) and without the program's default test that a top has only one unstable direction. Its energies are single points with a search for lower electronic states, on a shifted 2×2×2 mesh, with a smooth cutoff centred on 510 eV, and are extrapolated to no smearing. PBEsol and RPBE have the same structures, scaled to the host's volume in that functional, with no relaxation or search of their own, so a very low barrier can come out negative. They start from r²SCAN's state, or for a foreign guest from V to Ni afresh, with a moment on it.", "search": "The learned potential PET-MAD-S 1.6 tried 24 random vacancies, each with up to three of its nearest like atoms. 12 stayed open at both ends of a hop with a barrier, and each took its easiest such hop. r²SCAN ran 10 of them for the host's own atom, and these are among those that it confirmed. So they aren't a fair sample of all its sites, and probably favour that atom over a guest. A guest starts from that atom's band. The potential also relaxed three bowed paths for it, and r²SCAN ran the lowest that went another way, if that was about as low. Other neighbours' hops, and the vacancy's way back round the guest, weren't tried.", "definitions": "The substitution energy is that of exchanging a host atom for the guest, with both elements as reservoirs. It and the binding count from any lower state to which the host relaxed once its atom was put back (host_settled_by_eV). A vacancy's formation energy is against its own element too. The binding is positive where the guest makes the vacancy cheaper to form. The barrier is the path's top over its start. The activation over the host's own atom is the guest's barrier, less that atom's on the same hop and less the binding. An element's reference is its crystal, relaxed in each functional: face-centred cubic Au; face-centred cubic Cu; body-centred cubic Ta. A rate is (kT/h) exp(−barrier/kT), with that prefactor assumed, for a guest that is already at the start. It ignores the hop back, and so is no rate of diffusion. Neighbours lie within 0.45 Å of the sum of the two covalent radii. Charges and volumes are Bader's, and are null where the program warned of unstable basins at or beside the guest, and for Be, whose charges proved erratic. Moments are Hirshfeld's, and in a host that is otherwise no magnet a small one on the cell alone may be an artefact. atoms_near lists those within 3.6 Å of the guest, by their x, y and z from it in Å. band is at the one k-point, and gives each image's distance of the guest from its start in Å, and its energy in eV. Of the other bands, an unfinished one was usually stopped as too high, so its top is no saddle, and one to no well ends under 0.05 eV below its top. band's_warnings are the program's own codes. estimated_change_at_a_relaxed_volume_eV comes from the pressures and the bulk modulus, and isn't included in any value.", "lab_check": "This missed its check. In 14 cases in glasses of metals alone, changes between guests in the main method's mean activation over the host's own atom were set against those in measured activation energies of diffusion (Hahn et al., 1987; Dörner and Mehrer, 1991; Sharma et al., 1994; Faupel et al., 2003). They were off by a mean of 0.28 eV, or 99% of their measured size, and 3 of the 6 over 0.3 eV had the right sign. No barrier, binding, substitution energy or vacancy's energy was checked by itself.", "known_errors": "Sites differ, and one guest's barriers in one host scatter by a median 60% of their mean. A missed path leaves a barrier too high. Twice as many bowed paths from another seed moved 48 barriers by a mean of 0.000 eV (0.0% of their mean size). Going from the one k-point to the mesh moved 1309 barriers of voids and vacancies by a mean of 0.05 eV (5% of their mean size), and a 3×3×3 mesh then moved 16 voids' barriers by a mean of 0.02 eV (1% of their mean size). VASP's r²SCAN, on the same structures, differed from 23 barriers by a mean of 0.005 eV (0.5% of their mean size). The test of a top's order left 13 voids' barriers unchanged, 12 of them in metallic glasses. Three more, in trial cells of nitrides, gave no comparison, as the repeat found a lower start. No larger cell was tried.", "the_host": {"cells": "3 periodic cells with no surface, chosen from four or five for a low energy and no strong Bragg peak, though so small a cell can be partly ordered or demixed. Learned potentials quenched them from the melt (NEP89, under 1 GPa, at about 2 K/ps; PET-MAD-S 1.6 at about 50 K/ps). The learned PET-MAD-S 1.6 annealed each briefly and kept whichever of 550 or more local disturbances, swaps of unlike atoms among them, lowered it, and r²SCAN relaxed it to about zero stress. Such a glass can still settle further, and a deposited film can be more porous, less pure or crystalline.", "atoms_in_a_cell": {"Cu": 50, "Ta": 50}, "in_r²SCAN_without_spin": {"density_g_cm3": 13.54, "one_cell's_rough_bulk_modulus_GPa": 190, "states_at_the_Fermi_level_per_eV_and_atom": 0.66}}, "over_the_hops": {"on_Cu_sites": {"substitution_energy_eV": {"count": 2, "mean": {"r²SCAN": 0.0, "PBEsol": -0.07, "RPBE": -0.01}, "r²SCAN's_range": [-0.23, 0.22], "r²SCAN's_standard_error": 0.23, "methods'_agreement_beyond_0.05_eV": {"on_each_member's_sign": {"agree": 2, "disagree": 0}, "on_each_pair's_order": {"agree": 1, "disagree": 0}}}, "binding_to_the_vacancy_eV": {"count": 2, "mean": {"r²SCAN": 0.13, "PBEsol": 0.1, "RPBE": 0.11}, "r²SCAN's_range": [0.02, 0.24], "r²SCAN's_standard_error": 0.11, "methods'_agreement_beyond_0.05_eV": {"on_each_member's_sign": {"agree": 1, "disagree": 0, "too_close_to_tell": 1}, "on_each_pair's_order": {"agree": 1, "disagree": 0}}}, "barrier_eV": {"count": 2, "mean": {"r²SCAN": 0.62, "PBEsol": 0.56, "RPBE": 0.44}, "r²SCAN's_range": [0.37, 0.87], "r²SCAN's_standard_error": 0.25, "methods'_agreement_beyond_0.05_eV": {"on_each_member's_sign": {"agree": 2, "disagree": 0}, "on_each_pair's_order": {"agree": 1, "disagree": 0}}}, "activation_over_the_host's_own_atom_eV": {"count": 2, "mean": {"r²SCAN": -0.28, "PBEsol": -0.27, "RPBE": -0.27}, "r²SCAN's_range": [-0.29, -0.27], "r²SCAN's_standard_error": 0.01, "methods'_agreement_beyond_0.05_eV": {"on_each_member's_sign": {"agree": 2, "disagree": 0}, "on_each_pair's_order": {"agree": 0, "disagree": 0, "too_close_to_tell": 1}}}}, "on_Ta_sites": {"substitution_energy_eV": {"count": 2, "mean": {"r²SCAN": 0.07, "PBEsol": -0.03, "RPBE": 0.05}, "r²SCAN's_range": [-0.22, 0.37], "r²SCAN's_standard_error": 0.29, "methods'_agreement_beyond_0.05_eV": {"on_each_member's_sign": {"agree": 2, "disagree": 0}, "on_each_pair's_order": {"agree": 1, "disagree": 0}}}, "binding_to_the_vacancy_eV": {"count": 2, "mean": {"r²SCAN": 0.04, "PBEsol": 0.01, "RPBE": 0.07}, "r²SCAN's_range": [-0.14, 0.21], "r²SCAN's_standard_error": 0.18, "methods'_agreement_beyond_0.05_eV": {"on_each_member's_sign": {"agree": 1, "disagree": 0, "too_close_to_tell": 1}, "on_each_pair's_order": {"agree": 1, "disagree": 0}}}, "barrier_eV": {"count": 2, "mean": {"r²SCAN": 0.52, "PBEsol": 0.48, "RPBE": 0.46}, "r²SCAN's_range": [0.28, 0.75], "r²SCAN's_standard_error": 0.24, "methods'_agreement_beyond_0.05_eV": {"on_each_member's_sign": {"agree": 2, "disagree": 0}, "on_each_pair's_order": {"agree": 1, "disagree": 0}}}, "activation_over_the_host's_own_atom_eV": {"count": 2, "mean": {"r²SCAN": 0.06, "PBEsol": 0.1, "RPBE": -0.02}, "r²SCAN's_range": [-0.09, 0.2], "r²SCAN's_standard_error": 0.14, "methods'_agreement_beyond_0.05_eV": {"on_each_member's_sign": {"agree": 1, "disagree": 0, "too_close_to_tell": 1}, "on_each_pair's_order": {"agree": 1, "disagree": 0}}}}}, "hops": [{"hop": 1, "cell": 1, "between_sites_of": "Cu", "barrier_eV": {"r²SCAN": 0.37, "PBEsol": 0.29, "RPBE": 0.16}, "end_over_start_eV": {"r²SCAN": -0.19, "PBEsol": -0.22, "RPBE": -0.3}, "substitution_energy_eV": {"r²SCAN": -0.23, "PBEsol": -0.3, "RPBE": -0.2}, "binding_to_the_vacancy_eV": {"r²SCAN": 0.24, "PBEsol": 0.2, "RPBE": 0.21}, "activation_over_the_host's_own_atom_eV": {"r²SCAN": -0.27, "PBEsol": -0.27, "RPBE": -0.26}, "barrier_of_the_host's_own_atom_eV": {"r²SCAN": 0.41, "PBEsol": 0.36, "RPBE": 0.22}, "vacancy's_formation_energy_with_no_guest_eV": {"r²SCAN": 1.81, "PBEsol": 1.83, "RPBE": 1.63}, "log10_of_the_hop's_rate_per_s": {"100 °C": {"r²SCAN": 7.9, "PBEsol": 8.9, "RPBE": 10.7, "spread": 2.8}, "400 °C": {"r²SCAN": 10.4, "PBEsol": 10.9, "RPBE": 11.9, "spread": 1.5}}, "in_r²SCAN": {"with_no_vacancy": {"distance_from_the_site_Å": 0.0, "neighbours": {"Cu": {"count": 5, "shortest_Å": 2.57, "mean_Å": 2.66}, "Ta": {"count": 8, "shortest_Å": 2.73, "mean_Å": 2.97}}, "charge_e": null, "moment_μB": 0.0}, "at_the_start": {"neighbours": {"Cu": {"count": 4, "shortest_Å": 2.58, "mean_Å": 2.75}, "Ta": {"count": 8, "shortest_Å": 2.7, "mean_Å": 2.93}}, "charge_e": null, "moment_μB": 0.0, "atoms_near": "Cu -1.38 1.09 -1.89; Cu -1.47 2.22 0.22; Cu 0.77 0.38 -2.54; Ta 1.45 -1.97 -1.16; Ta -1.01 0.71 2.53; Ta 2.32 0.67 1.46; Ta -2.81 -0.18 0.64; Ta 0.99 2.57 -0.97; Ta 1.05 -1.86 2.11; Ta -1.57 -1.81 -1.82; Cu 0.56 2.58 1.59; Ta 3.11 0.37 -1.11"}, "at_the_top": {"neighbours": {"Cu": {"count": 3, "shortest_Å": 2.65, "mean_Å": 2.91}, "Ta": {"count": 8, "shortest_Å": 2.7, "mean_Å": 2.96}}, "charge_e": -1.29, "volume_Å³": 22.6, "moment_μB": 0.0, "atoms_near": "Cu -1.11 1.43 -1.93; Ta 1.95 -1.23 -1.40; Ta -2.68 0.54 0.52; Ta 1.51 -1.21 2.02; Ta -0.72 1.46 2.35; Ta -1.42 -1.34 -2.11; Cu -1.12 2.78 0.03; Ta 2.49 1.31 1.13; Cu 1.10 1.03 -2.70; Ta 0.25 -3.21 -0.21; Ta -2.45 -2.33 0.29; Ta 1.24 3.17 -1.18"}, "moving_most_across_the_top": "the guest", "at_the_end": {"neighbours": {"Cu": {"count": 1, "shortest_Å": 3.1, "mean_Å": 3.1}, "Ta": {"count": 9, "shortest_Å": 2.69, "mean_Å": 2.86}}, "charge_e": -1.64, "volume_Å³": 23.3, "moment_μB": 0.0}, "jump_Å": 1.83, "neighbours_left_behind": 6, "other_atoms_that_moved_over_1_Å": [], "band": [[0.0, 0.0], [0.1, 0.07], [0.3, 0.22], [0.8, 0.35], [1.2, 0.26], [1.6, 0.0], [1.8, -0.11]], "moved_with_spin": false, "rise_in_the_cell's_pressure_from_start_to_top_GPa": 0.03, "estimated_change_at_a_relaxed_volume_eV": {"barrier": 0.0}}}, {"hop": 2, "cell": 1, "between_sites_of": "Ta", "barrier_eV": {"r²SCAN": 0.75, "PBEsol": 0.71, "RPBE": 0.62}, "end_over_start_eV": {"r²SCAN": 0.32, "PBEsol": 0.28, "RPBE": 0.25}, "substitution_energy_eV": {"r²SCAN": 0.37, "PBEsol": 0.23, "RPBE": 0.31}, "binding_to_the_vacancy_eV": {"r²SCAN": 0.21, "PBEsol": 0.13, "RPBE": 0.17}, "activation_over_the_host's_own_atom_eV": {"r²SCAN": -0.09, "PBEsol": 0.0, "RPBE": -0.16}, "barrier_of_the_host's_own_atom_eV": {"r²SCAN": 0.62, "PBEsol": 0.58, "RPBE": 0.61}, "vacancy's_formation_energy_with_no_guest_eV": {"r²SCAN": 2.24, "PBEsol": 2.27, "RPBE": 2.0}, "log10_of_the_hop's_rate_per_s": {"100 °C": {"r²SCAN": 2.7, "PBEsol": 3.2, "RPBE": 4.6, "spread": 1.9}, "400 °C": {"r²SCAN": 7.5, "PBEsol": 7.8, "RPBE": 8.5, "spread": 1.0}}, "in_r²SCAN": {"with_no_vacancy": {"distance_from_the_site_Å": 0.3, "neighbours": {"Cu": {"count": 4, "shortest_Å": 2.63, "mean_Å": 2.77}, "Ta": {"count": 10, "shortest_Å": 2.64, "mean_Å": 3.05}}, "charge_e": -1.26, "volume_Å³": 21.0, "moment_μB": 0.0}, "at_the_start": {"neighbours": {"Cu": {"count": 4, "shortest_Å": 2.66, "mean_Å": 2.71}, "Ta": {"count": 9, "shortest_Å": 2.73, "mean_Å": 3.12}}, "charge_e": -1.01, "volume_Å³": 22.6, "moment_μB": 0.0, "atoms_near": "Cu 0.96 -2.03 1.42; Cu -0.07 -0.77 -2.59; Cu -0.96 -0.76 2.42; Ta 1.42 2.33 0.18; Cu 0.02 1.60 -2.25; Ta -2.85 0.46 0.76; Ta -2.38 0.36 -1.79; Ta 1.88 -2.15 -1.07; Ta -1.32 2.82 -0.14; Ta -0.69 1.96 2.36; Ta 1.56 0.22 2.76; Ta 2.56 0.63 -2.12; Ta 3.44 0.07 0.61"}, "at_the_top": {"neighbours": {"Cu": {"count": 3, "shortest_Å": 2.56, "mean_Å": 2.59}, "Ta": {"count": 5, "shortest_Å": 2.82, "mean_Å": 3.05}}, "charge_e": -0.76, "volume_Å³": 22.5, "moment_μB": 0.0, "atoms_near": "Cu 0.50 0.04 -2.51; Cu 1.66 -1.17 1.63; Cu -0.32 0.07 2.59; Ta -2.30 1.35 0.93; Ta -1.89 1.30 -1.69; Ta 2.53 -1.26 -0.87; Cu 0.62 2.35 -2.03; Ta 0.38 -3.18 0.12; Cu -0.49 -2.35 2.41; Ta 1.93 2.77 0.36; Cu -2.55 -0.91 2.26; Ta -3.32 -1.03 -0.75"}, "moving_most_across_the_top": "the guest", "at_the_end": {"neighbours": {"Cu": {"count": 7, "shortest_Å": 2.67, "mean_Å": 2.84}, "Ta": {"count": 6, "shortest_Å": 2.78, "mean_Å": 3.02}}, "charge_e": -0.87, "volume_Å³": 21.7, "moment_μB": 0.0}, "jump_Å": 2.1, "neighbours_left_behind": 7, "other_atoms_that_moved_over_1_Å": [], "band": [[0.0, 0.0], [0.2, 0.09], [0.6, 0.46], [1.0, 0.74], [1.5, 0.57], [1.8, 0.4], [2.1, 0.32]], "moved_with_spin": false, "rise_in_the_cell's_pressure_from_start_to_top_GPa": 0.03, "estimated_change_at_a_relaxed_volume_eV": {"barrier": 0.0}}}, {"hop": 3, "cell": 2, "between_sites_of": "Ta", "barrier_eV": {"r²SCAN": 0.28, "PBEsol": 0.25, "RPBE": 0.3}, "end_over_start_eV": {"r²SCAN": -0.1, "PBEsol": -0.11, "RPBE": -0.05}, "substitution_energy_eV": {"r²SCAN": -0.22, "PBEsol": -0.29, "RPBE": -0.2}, "binding_to_the_vacancy_eV": {"r²SCAN": -0.14, "PBEsol": -0.12, "RPBE": -0.03}, "activation_over_the_host's_own_atom_eV": {"r²SCAN": 0.2, "PBEsol": 0.19, "RPBE": 0.13}, "barrier_of_the_host's_own_atom_eV": {"r²SCAN": 0.22, "PBEsol": 0.18, "RPBE": 0.2}, "vacancy's_formation_energy_with_no_guest_eV": {"r²SCAN": 2.41, "PBEsol": 2.34, "RPBE": 2.19}, "log10_of_the_hop's_rate_per_s": {"100 °C": {"r²SCAN": 9.1, "PBEsol": 9.5, "RPBE": 8.9, "spread": 0.6}, "400 °C": {"r²SCAN": 11.1, "PBEsol": 11.3, "RPBE": 10.9, "spread": 0.4}}, "in_r²SCAN": {"with_no_vacancy": {"distance_from_the_site_Å": 0.2, "neighbours": {"Cu": {"count": 6, "shortest_Å": 2.51, "mean_Å": 2.74}, "Ta": {"count": 6, "shortest_Å": 2.77, "mean_Å": 2.88}}, "charge_e": -1.14, "volume_Å³": 20.4, "moment_μB": 0.0}, "at_the_start": {"neighbours": {"Cu": {"count": 5, "shortest_Å": 2.56, "mean_Å": 2.69}, "Ta": {"count": 5, "shortest_Å": 2.8, "mean_Å": 2.89}}, "charge_e": -0.98, "volume_Å³": 21.5, "moment_μB": 0.0, "atoms_near": "Cu 0.77 -1.41 1.99; Cu 0.76 1.08 2.28; Cu -1.95 1.74 -0.59; Cu 2.27 0.78 -1.23; Ta -2.04 -0.59 -1.82; Cu -1.54 1.71 1.73; Ta 0.66 -1.42 -2.43; Ta 0.66 2.82 0.09; Ta -0.43 -2.87 -0.15; Ta 0.13 1.49 -2.52; Cu 2.95 -0.86 0.87; Cu 2.85 1.59 1.04"}, "at_the_top": {"neighbours": {"Cu": {"count": 4, "shortest_Å": 2.53, "mean_Å": 2.6}, "Ta": {"count": 6, "shortest_Å": 2.71, "mean_Å": 3.08}}, "charge_e": -0.86, "volume_Å³": 22.1, "moment_μB": 0.0, "atoms_near": "Cu 1.68 -1.21 1.46; Cu -1.19 2.01 -1.10; Cu -0.72 2.16 1.25; Cu 1.53 1.27 1.78; Ta -1.28 -0.35 -2.37; Ta 0.36 -2.78 -0.62; Ta -2.41 -1.92 -0.25; Ta -0.79 -2.30 2.06; Ta 1.41 2.94 -0.41; Ta 1.43 -1.17 -2.78; Cu 2.99 0.91 -1.60; Ta -3.42 0.82 -0.07; Ta 0.93 1.69 -2.96"}, "moving_most_across_the_top": "the guest", "at_the_end": {"neighbours": {"Cu": {"count": 4, "shortest_Å": 2.53, "mean_Å": 2.68}, "Ta": {"count": 7, "shortest_Å": 2.72, "mean_Å": 3.01}}, "charge_e": -0.96, "volume_Å³": 21.5, "moment_μB": 0.0}, "jump_Å": 2.14, "neighbours_left_behind": 4, "other_atoms_that_moved_over_1_Å": [], "band": [[0.0, 0.0], [0.4, 0.09], [0.9, 0.25], [1.2, 0.22], [1.6, 0.06], [1.9, -0.09], [2.1, -0.15]], "moved_with_spin": false, "rise_in_the_cell's_pressure_from_start_to_top_GPa": -0.07, "estimated_change_at_a_relaxed_volume_eV": {"barrier": -0.01}}}, {"hop": 4, "cell": 3, "between_sites_of": "Cu", "barrier_eV": {"r²SCAN": 0.87, "PBEsol": 0.84, "RPBE": 0.72}, "end_over_start_eV": {"r²SCAN": 0.07, "PBEsol": 0.08, "RPBE": -0.09}, "substitution_energy_eV": {"r²SCAN": 0.22, "PBEsol": 0.16, "RPBE": 0.18}, "binding_to_the_vacancy_eV": {"r²SCAN": 0.02, "PBEsol": 0.0, "RPBE": 0.02}, "activation_over_the_host's_own_atom_eV": {"r²SCAN": -0.29, "PBEsol": -0.26, "RPBE": -0.27}, "barrier_of_the_host's_own_atom_eV": {"r²SCAN": 1.14, "PBEsol": 1.1, "RPBE": 0.97}, "vacancy's_formation_energy_with_no_guest_eV": {"r²SCAN": 0.45, "PBEsol": 0.48, "RPBE": 0.47}, "log10_of_the_hop's_rate_per_s": {"100 °C": {"r²SCAN": 1.1, "PBEsol": 1.6, "RPBE": 3.1, "spread": 2.0}, "400 °C": {"r²SCAN": 6.6, "PBEsol": 6.9, "RPBE": 7.7, "spread": 1.1}}, "in_r²SCAN": {"with_no_vacancy": {"distance_from_the_site_Å": 0.1, "neighbours": {"Cu": {"count": 6, "shortest_Å": 2.51, "mean_Å": 2.69}, "Ta": {"count": 6, "shortest_Å": 2.64, "mean_Å": 2.82}}, "charge_e": -1.24, "volume_Å³": 19.3, "moment_μB": 0.0}, "at_the_start": {"neighbours": {"Cu": {"count": 5, "shortest_Å": 2.5, "mean_Å": 2.65}, "Ta": {"count": 6, "shortest_Å": 2.64, "mean_Å": 2.81}}, "charge_e": -1.3, "volume_Å³": 19.9, "moment_μB": 0.0, "atoms_near": "Cu -1.07 0.45 -2.21; Cu 1.38 2.09 -0.68; Ta 1.61 -1.35 1.60; Ta 1.40 -0.73 -2.12; Cu 1.24 1.51 1.78; Cu -1.20 -2.16 1.10; Ta -2.72 -0.09 -0.31; Ta -1.29 0.16 2.43; Cu -1.04 -2.20 -1.35; Ta -1.17 2.54 -0.01; Ta 3.25 0.37 0.08"}, "at_the_top": {"neighbours": {"Cu": {"count": 4, "shortest_Å": 2.46, "mean_Å": 2.66}, "Ta": {"count": 6, "shortest_Å": 2.57, "mean_Å": 2.93}}, "charge_e": -1.09, "volume_Å³": 21.2, "moment_μB": 0.0, "atoms_near": "Cu -1.86 -1.10 -1.17; Cu -1.69 -1.12 1.47; Ta 1.54 0.99 -1.80; Cu -0.81 1.97 -1.46; Ta 1.42 0.01 2.19; Ta 2.83 -1.05 -0.18; Ta -1.36 1.32 2.39; Ta -2.85 1.16 -0.12; Cu -0.49 -0.26 -3.06; Ta 0.32 -3.02 1.08; Cu 1.13 3.34 -0.33; Ta 3.05 1.71 0.59; Ta 0.34 -2.89 -2.05"}, "moving_most_across_the_top": "the guest", "at_the_end": {"neighbours": {"Cu": {"count": 4, "shortest_Å": 2.54, "mean_Å": 2.78}, "Ta": {"count": 7, "shortest_Å": 2.62, "mean_Å": 2.87}}, "charge_e": -1.33, "volume_Å³": 21.3, "moment_μB": 0.0}, "jump_Å": 3.07, "neighbours_left_behind": 7, "other_atoms_that_moved_over_1_Å": [], "band": [[0.0, 0.0], [0.2, 0.12], [0.7, 0.57], [1.4, 0.85], [1.9, 0.7], [2.4, 0.42], [2.8, 0.2], [3.1, 0.14]], "moved_with_spin": false, "rise_in_the_cell's_pressure_from_start_to_top_GPa": 0.21, "estimated_change_at_a_relaxed_volume_eV": {"barrier": 0.0}}}], "run_times": ["r²SCAN relaxations and elastic bands in our DFT code, for a hop into a vacancy, 3 runs (99 atoms): 32 to 36 s each on one H200.", "searches for lower electronic states, and single points in r²SCAN, PBEsol and RPBE, in our DFT code, 6 runs (99 to 100 atoms): 49 to 163 s each on one H200.", "a search for paths on the learned potential PET-MAD-S 1.6, 4 runs (99 atoms): 137 to 587 s each on 4 vCPUs (AMD EPYC).", "r²SCAN relaxations and elastic bands in our DFT code, for a hop into a vacancy, 5 runs (99 atoms): 27 to 52 s each on one H100.", "searches for lower electronic states, and single points in r²SCAN, PBEsol and RPBE, in our DFT code, 9 runs (99 to 100 atoms): 58 to 173 s each on one H100.", "r²SCAN relaxations in our DFT code, of a guest on the host's site, 4 runs (100 atoms): 196 to 702 s each on 8 vCPUs (AMD EPYC, Intel Xeon).", "r²SCAN relaxation of an element's crystal in our DFT code, 3 runs (1 atoms): 7 to 11 s each on 8 vCPUs (AMD EPYC).", "PBEsol relaxation of an element's crystal in our DFT code, 3 runs (1 atoms): 7 to 8 s each on 8 vCPUs (AMD EPYC).", "RPBE relaxation of an element's crystal in our DFT code, 3 runs (1 atoms): 7 to 9 s each on 8 vCPUs (AMD EPYC)."]}